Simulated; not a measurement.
{"material": "Zr₃Cu₄Si₂ on diamond(001)", "family": "contacts to diamond", "design": {"semiconductor": "diamond", "face": "(001)", "contact": "Zr3Cu4Si2", "termination": null}, "name": "Zr₃Cu₄Si₂ on diamond(001)", "semiconductor": "diamond", "semiconductor_face": "(001)", "contact": "Zr3Cu4Si2", "contact_structure": "relaxed from COD 1539121", "contact_space_group": "P-62m", "spin": "none, so any magnetic order is left out", "terminating_element": null, "segregated_element": null, "method": "Periodic cells of alternating semiconductor and contact, each with two interfaces and its own orientation of the contact, which takes the strain. The learned potential PET-MAD chose each cell's endings and arrangement. Our DFT code then relaxed all but the semiconductor's middle in r²SCAN (PAW, 480 eV). A barrier joins r²SCAN's Fermi level to the bulk's HSE06 band edges through the electrostatic potential in that middle, with spin–orbit coupling in the valence edge. It and the interface energy are means of the cell's two interfaces. The interface energy is against the bulk semiconductor and the strained contact, whose strain energy is the learned potential's, at the chemical potentials given, which are in the middle of any range that is left free, and against the pure element for any added atoms. That with no reservoir has each cell at the potentials that favour it least, of those that the two crystals allow. A relaxation has settled once its forces are under 0.12 eV/Å and the next step promises under 0.03 eV, or once they are under 0.35 eV/Å and two steps have gained under 0.03 eV.", "check_against_measurements": {"summary": "This method failed its comparison with measurements on such contacts. Against published hole barriers of 38 contacts on bare or terminated diamond, it was 0.62 eV off (root mean square), and 0.31 eV too high on average. The difference between two contacts or terminations was 0.66 eV off, which ties with the 0.67 eV of predicting none. Compounds and interface energies are unchecked. That comparison came before terminated faces were made to keep their order, and a rerun of most of those cases was no better. The calculated gap is 5.30 eV, against a measured 5.47 (as quoted by Baumann and Nemanich, Journal of Applied Physics 83, 2072, 1998). So these values are this method's, and aren't known to be a real contact's.", "properties": {}}, "notes": ["every interface is clean and at 0 K; the search lets the outer 3 to 4 Å of each crystal mix, which for a reactive metal can take up most or all of the contact, as that may be only 11 Å thick", "the search is short and can miss the lowest arrangement, and the barriers have no image lowering or band bending", "the k-mesh is shifted to leave out the zone's centre, so states at a band's very edge aren't sampled; a negative barrier means that the Fermi level lies in the band, and its size is rough", "VASP supplied the band edges' small steps from the k-mesh to the true extrema, and the spin–orbit shift"], "electron_barrier_eV": 4.1, "hole_barrier_eV": 1.2, "hse06_band_gap_eV": 5.3, "interface_energy_J_per_m2": 3.86, "interface_energy_with_no_reservoir_J_per_m2": 4.34, "values_are": "means over the cells", "cells_without_a_result": 0, "barrier_standard_error_eV": 0.1, "barrier_standard_error_is": "from the 0.14 eV by which such a contact's cells usually scatter", "chemical_potentials_against_the_elements_eV": {"C": 0.0, "Zr": -0.57, "Cu": -0.42, "Si": -0.85}, "cells": [{"contact_face": "(11-21)", "contact_strains_percent": [4.9, -2.6], "area_angstrom2": 57.1, "formula": "C180Cu20Si12Zr18", "electron_barrier_eV": 4.07, "hole_barrier_eV": 1.23, "interface_energy_J_per_m2": 3.92, "rough_electron_barriers_at_the_semiconductors_upper_and_lower_faces_from_the_field_in_its_middle_eV": [4.14, 4.0], "k_mesh": [4, 4, 1], "largest_force_eV_per_angstrom": 0.273, "relaxation_settled": true, "thickest_mixed_layer_angstrom": 0.0, "contact_atoms": 50, "contact_atoms_over_3.6_angstrom_from_the_semiconductors": 35, "structure_from_the_learned_potential": {"lattice_angstrom": [[7.553, 0.0, 0.0], [0.0, 7.553, 0.0], [-1.88, -2.935, 32.384]], "species": ["Cu", "Cu", "Zr", "Zr", "Zr", "Si", "Si", "Cu", "Cu", "Cu", "Zr", "Si", "Zr", "Zr", "Si", "C", "C", "C", "C", "C", "C", "C", "C", "C", "C", "C", "C", "C", "C", "C", "C", "C", "C", "C", "C", "C", "C", "C", "C", "C", "C", "C", "C", "C", "C", "C", "C", "C", "C", "C", "C", "C", "C", "C", "C", "C", "C", "C", "C", "C", "C", "C", "C", "C", "C", "C", "C", "C", "C", "C", "C", "C", "C", "C", "C", "C", "C", "C", "C", "C", "C", "C", "C", "C", "C", "C", "C", "C", "C", "C", "C", "C", "C", "C", "C", "C", "C", "C", "C", "C", "C", "C", "C", "C", "C", "C", "C", "C", "C", "C", "C", "C", "C", "C", "C", "C", "C", "C", "C", "C", "C", "C", "C", "C", "C", "C", "C", "C", "C", "C", "C", "C", "C", "C", "C", "C", "C", "C", "C", "C", "C", "C", "C", "C", "C", "C", "C", "C", "C", "C", "C", "C", "C", "C", "C", "C", "C", "C", "C", "C", "C", "C", "C", "C", "C", "C", "C", "C", "C", "C", "C", "C", "C", "C", "C", "C", "C", "C", "C", "C", "C", "C", "C", "C", "C", "C", "C", "C", "C", "C", "C", "C", "C", "C", "C", "Zr", "Zr", "Si", "Cu", "Zr", "Si", "Cu", "Cu", "Cu", "Zr", "Cu", "Zr", "Zr", "Si", "Si", "Cu", "Cu", "Zr", "Cu", "Cu", "Zr", "Zr", "Si", "Si", "Cu", "Cu", "Zr", "Cu", "Cu", "Zr", "Zr", "Si", "Si", "Cu", "Cu"], "cartesian_positions_angstrom": [[5.031, 1.923, -12.44], [3.131, 3.741, -12.374], [2.242, 0.954, -12.351], [4.844, 6.55, -12.032], [0.2, 3.549, -11.845], [7.041, 0.758, -11.632], [2.039, 5.708, -11.541], [4.953, 3.777, -10.886], [0.949, 1.477, -9.893], [2.695, 7.196, -9.749], [4.963, 1.186, -9.734], [4.547, 5.663, -9.581], [7.51, 6.354, -9.511], [2.424, 3.696, -9.376], [6.556, 3.512, -9.315], [1.248, 5.06, -8.067], [6.301, 4.972, -8.072], [3.805, 5.012, -8.029], [1.254, 0.463, -7.962], [6.283, 0.438, -7.949], [1.237, 2.085, -7.928], [3.758, 0.466, -7.924], [3.772, 2.105, -7.924], [6.282, 2.126, -7.903], [2.517, 5.075, -7.228], [0.016, 5.04, -7.196], [5.052, 4.985, -7.18], [7.542, 0.108, -7.136], [2.513, 0.119, -7.13], [2.515, 2.439, -7.118], [5.033, 0.095, -7.114], [0.001, 2.423, -7.09], [5.02, 2.432, -7.077], [2.514, 6.353, -6.292], [5.045, 6.308, -6.285], [-0.006, 6.326, -6.283], [0.009, 3.748, -6.265], [2.52, 3.77, -6.27], [5.035, 3.741, -6.25], [2.509, 1.266, -6.124], [7.551, 1.262, -6.119], [5.033, 1.258, -6.114], [3.777, 6.311, -5.383], [1.265, 3.772, -5.367], [6.298, 6.301, -5.372], [1.256, 6.312, -5.379], [3.767, 3.776, -5.36], [6.3, 3.766, -5.361], [1.258, 1.259, -5.275], [3.771, 1.261, -5.28], [6.296, 1.258, -5.276], [1.258, 5.039, -4.476], [6.297, 5.034, -4.468], [3.774, 5.048, -4.474], [1.261, 7.549, -4.436], [3.774, 7.551, -4.439], [3.774, 2.525, -4.435], [6.297, 7.548, -4.438], [1.257, 2.526, -4.434], [6.297, 2.526, -4.432], [0.0, 0.0, -3.561], [0.0, 2.518, -3.561], [0.0, 5.036, -3.561], [2.518, 0.0, -3.561], [2.518, 2.518, -3.561], [2.518, 5.036, -3.561], [5.036, 0.0, -3.561], [5.036, 2.518, -3.561], [5.036, 5.036, -3.561], [0.0, 1.259, -2.67], [0.0, 3.777, -2.67], [0.0, 6.294, -2.67], [2.518, 1.259, -2.67], [2.518, 3.777, -2.67], [2.518, 6.294, -2.67], [5.036, 1.259, -2.67], [5.036, 3.777, -2.67], [5.036, 6.294, -2.67], [1.259, 6.294, -1.78], [1.259, 1.259, -1.78], [1.259, 3.777, -1.78], [3.777, 6.294, -1.78], [3.777, 1.259, -1.78], [3.777, 3.777, -1.78], [6.294, 6.294, -1.78], [6.294, 1.259, -1.78], [6.294, 3.777, -1.78], [1.259, 7.553, -0.89], [1.259, 2.518, -0.89], [1.259, 5.036, -0.89], [3.777, 7.553, -0.89], [3.777, 2.518, -0.89], [3.777, 5.036, -0.89], [6.294, 7.553, -0.89], [6.294, 2.518, -0.89], [6.294, 5.036, -0.89], [2.518, 5.036, 0.0], [2.518, 0.0, 0.0], [2.518, 2.518, 0.0], [5.036, 5.036, 0.0], [5.036, 0.0, 0.0], [5.036, 2.518, 0.0], [7.553, 5.036, 0.0], [7.553, 0.0, 0.0], [7.553, 2.518, 0.0], [2.518, 6.294, 0.89], [2.518, 1.259, 0.89], [2.518, 3.777, 0.89], [5.036, 6.294, 0.89], [5.036, 1.259, 0.89], [5.036, 3.777, 0.89], [7.553, 6.294, 0.89], [7.553, 1.259, 0.89], [7.553, 3.777, 0.89], [3.777, 3.777, 1.78], [3.777, 6.294, 1.78], [3.777, 1.259, 1.78], [6.294, 3.777, 1.78], [6.294, 6.294, 1.78], [6.294, 1.259, 1.78], [1.259, 3.777, 1.78], [1.259, 6.294, 1.78], [1.259, 1.259, 1.78], [3.777, 5.036, 2.67], [3.777, 7.553, 2.67], [3.777, 2.518, 2.67], [6.294, 5.036, 2.67], [6.294, 7.553, 2.67], [6.294, 2.518, 2.67], [1.259, 5.036, 2.67], [1.259, 7.553, 2.67], [1.259, 2.518, 2.67], [5.036, 2.518, 3.561], [5.036, 5.036, 3.561], [5.036, 0.0, 3.561], [7.553, 2.518, 3.561], [7.553, 5.036, 3.561], [7.553, 0.0, 3.561], [2.518, 2.518, 3.561], [2.518, 5.036, 3.561], [2.518, 0.0, 3.561], [2.517, 3.789, 4.436], [-0.001, 3.79, 4.435], [5.034, 1.242, 4.438], [2.522, 1.243, 4.44], [5.036, 3.787, 4.436], [0.005, 1.246, 4.439], [5.029, 6.3, 4.471], [-0.008, 6.295, 4.466], [2.511, 6.296, 4.466], [6.294, 3.79, 5.316], [3.778, 1.249, 5.327], [1.261, 3.786, 5.316], [6.295, 1.242, 5.317], [3.775, 3.79, 5.316], [1.262, 1.238, 5.323], [1.254, 6.293, 5.372], [3.767, 6.285, 5.372], [6.291, 6.298, 5.374], [6.298, 2.519, 6.144], [3.773, 2.522, 6.158], [1.256, 2.511, 6.146], [1.263, 5.022, 6.255], [6.294, 5.032, 6.256], [3.78, 5.024, 6.265], [3.77, 0.003, 6.263], [1.254, 0.0, 6.274], [6.285, 0.008, 6.279], [5.035, 2.532, 6.983], [7.556, 2.522, 6.991], [2.507, 2.522, 7.0], [-0.003, 5.002, 7.149], [5.046, 5.026, 7.155], [2.523, 4.996, 7.162], [2.512, 0.018, 7.164], [5.023, 0.059, 7.181], [-0.007, 0.021, 7.187], [7.546, 3.692, 7.964], [5.026, 3.697, 7.984], [5.026, 1.389, 7.984], [2.531, 3.674, 7.991], [0.001, 1.365, 7.996], [2.515, 1.362, 8.008], [2.523, 6.265, 8.088], [7.551, 6.246, 8.104], [5.036, 6.332, 8.127], [6.275, 1.752, 8.782], [6.296, 3.346, 8.784], [1.252, 3.383, 8.803], [3.767, 3.334, 8.814], [1.253, 1.709, 8.826], [3.784, 1.727, 8.832], [3.768, 6.281, 8.956], [1.243, 6.202, 8.958], [6.31, 6.269, 8.972], [2.41, 0.077, 10.168], [4.878, 4.819, 10.231], [1.296, 4.786, 10.319], [4.992, 1.055, 10.406], [7.495, 2.316, 10.643], [6.798, 6.974, 10.666], [5.153, 2.776, 12.237], [3.328, 1.091, 12.331], [0.879, 0.369, 12.616], [7.26, 4.953, 12.588], [2.659, 6.126, 12.626], [2.27, 3.319, 12.966], [5.538, -0.023, 13.018], [4.59, 4.866, 13.194], [7.198, 2.285, 13.368], [0.886, 6.183, 14.518], [2.721, 0.449, 14.563], [4.877, 2.613, 14.95], [5.999, 5.539, 15.149], [0.297, 3.755, 15.172], [-0.096, 0.774, 15.602], [3.081, 5.198, 15.505], [2.205, 2.499, 15.7], [4.77, -0.058, 15.737], [6.092, 3.778, 16.971], [0.376, 5.643, 17.008], [2.499, 0.229, 17.34], [3.674, 3.209, 17.536], [5.515, 1.39, 17.598], [5.17, 5.974, 18.034], [0.718, 2.861, 18.067], [7.404, 0.109, 18.255], [2.412, 5.136, 18.167], [3.737, 1.407, 19.248], [5.734, 3.374, 19.532]]}, "structure_relaxed_in_r2scan": {"lattice_angstrom": [[7.553, 0.0, 0.0], [0.0, 7.553, 0.0], [-1.796, -2.843, 32.414]], "species": ["Cu", "Cu", "Zr", "Zr", "Zr", "Si", "Si", "Cu", "Cu", "Cu", "Zr", "Si", "Zr", "Zr", "Si", "C", "C", "C", "C", "C", "C", "C", "C", "C", "C", "C", "C", "C", "C", "C", "C", "C", "C", "C", "C", "C", "C", "C", "C", "C", "C", "C", "C", "C", "C", "C", "C", "C", "C", "C", "C", "C", "C", "C", "C", "C", "C", "C", "C", "C", "C", "C", "C", "C", "C", "C", "C", "C", "C", "C", "C", "C", "C", "C", "C", "C", "C", "C", "C", "C", "C", "C", "C", "C", "C", "C", "C", "C", "C", "C", "C", "C", "C", "C", "C", "C", "C", "C", "C", "C", "C", "C", "C", "C", "C", "C", "C", "C", "C", "C", "C", "C", "C", "C", "C", "C", "C", "C", "C", "C", "C", "C", "C", "C", "C", "C", "C", "C", "C", "C", "C", "C", "C", "C", "C", "C", "C", "C", "C", "C", "C", "C", "C", "C", "C", "C", "C", "C", "C", "C", "C", "C", "C", "C", "C", "C", "C", "C", "C", "C", "C", "C", "C", "C", "C", "C", "C", "C", "C", "C", "C", "C", "C", "C", "C", "C", "C", "C", "C", "C", "C", "C", "C", "C", "C", "C", "C", "C", "C", "C", "C", "C", "C", "C", "C", "Zr", "Zr", "Si", "Cu", "Zr", "Si", "Cu", "Cu", "Cu", "Zr", "Cu", "Zr", "Zr", "Si", "Si", "Cu", "Cu", "Zr", "Cu", "Cu", "Zr", "Zr", "Si", "Si", "Cu", "Cu", "Zr", "Cu", "Cu", "Zr", "Zr", "Si", "Si", "Cu", "Cu"], "cartesian_positions_angstrom": [[5.035, 1.874, -12.443], [3.145, 3.678, -12.351], [2.255, 0.881, -12.357], [4.835, 6.472, -12.014], [0.19, 3.457, -11.824], [7.02, 0.697, -11.642], [2.022, 5.654, -11.567], [5.011, 3.814, -10.878], [0.972, 1.396, -9.887], [2.797, 7.145, -9.84], [5.028, 1.203, -9.717], [4.665, 5.694, -9.504], [7.514, 6.336, -9.512], [2.449, 3.72, -9.367], [6.571, 3.504, -9.302], [1.26, 5.06, -8.063], [6.291, 4.946, -8.069], [3.808, 5.027, -8.022], [1.244, 0.451, -7.961], [6.296, 0.422, -7.956], [1.249, 2.085, -7.935], [3.752, 0.46, -7.949], [3.78, 2.113, -7.943], [6.295, 2.127, -7.903], [2.522, 5.076, -7.212], [0.018, 5.04, -7.194], [5.045, 4.982, -7.168], [7.546, 0.097, -7.12], [2.508, 0.11, -7.141], [2.518, 2.427, -7.114], [5.026, 0.087, -7.13], [0.007, 2.426, -7.095], [5.03, 2.434, -7.082], [2.52, 6.348, -6.3], [5.041, 6.307, -6.291], [0.0, 6.319, -6.278], [0.005, 3.75, -6.273], [2.518, 3.767, -6.282], [5.04, 3.743, -6.252], [2.511, 1.256, -6.13], [7.552, 1.26, -6.123], [5.031, 1.251, -6.131], [3.778, 6.301, -5.385], [1.262, 3.776, -5.373], [6.293, 6.302, -5.376], [1.265, 6.311, -5.38], [3.774, 3.769, -5.367], [6.3, 3.762, -5.359], [1.256, 1.262, -5.28], [3.773, 1.256, -5.283], [6.294, 1.252, -5.28], [1.26, 5.041, -4.475], [6.297, 5.035, -4.47], [3.774, 5.036, -4.472], [1.261, 7.55, -4.44], [3.775, 7.542, -4.444], [3.774, 2.525, -4.439], [6.293, 7.543, -4.438], [1.259, 2.528, -4.438], [6.296, 2.52, -4.435], [0.0, 0.0, -3.561], [0.0, 2.518, -3.561], [0.0, 5.036, -3.561], [2.518, 0.0, -3.561], [2.518, 2.518, -3.561], [2.518, 5.036, -3.561], [5.036, 0.0, -3.561], [5.036, 2.518, -3.561], [5.036, 5.036, -3.561], [0.0, 1.259, -2.67], [0.0, 3.777, -2.67], [0.0, 6.294, -2.67], [2.518, 1.259, -2.67], [2.518, 3.777, -2.67], [2.518, 6.294, -2.67], [5.036, 1.259, -2.67], [5.036, 3.777, -2.67], [5.036, 6.294, -2.67], [1.259, 6.294, -1.78], [1.259, 1.259, -1.78], [1.259, 3.777, -1.78], [3.777, 6.294, -1.78], [3.777, 1.259, -1.78], [3.777, 3.777, -1.78], [6.294, 6.294, -1.78], [6.294, 1.259, -1.78], [6.294, 3.777, -1.78], [1.259, 7.553, -0.89], [1.259, 2.518, -0.89], [1.259, 5.036, -0.89], [3.777, 7.553, -0.89], [3.777, 2.518, -0.89], [3.777, 5.036, -0.89], [6.294, 7.553, -0.89], [6.294, 2.518, -0.89], [6.294, 5.036, -0.89], [2.518, 5.036, 0.0], [2.518, 0.0, 0.0], [2.518, 2.518, 0.0], [5.036, 5.036, 0.0], [5.036, 0.0, 0.0], [5.036, 2.518, 0.0], [7.553, 5.036, 0.0], [7.553, 0.0, 0.0], [7.553, 2.518, 0.0], [2.518, 6.294, 0.89], [2.518, 1.259, 0.89], [2.518, 3.777, 0.89], [5.036, 6.294, 0.89], [5.036, 1.259, 0.89], [5.036, 3.777, 0.89], [7.553, 6.294, 0.89], [7.553, 1.259, 0.89], [7.553, 3.777, 0.89], [3.777, 3.777, 1.78], [3.777, 6.294, 1.78], [3.777, 1.259, 1.78], [6.294, 3.777, 1.78], [6.294, 6.294, 1.78], [6.294, 1.259, 1.78], [1.259, 3.777, 1.78], [1.259, 6.294, 1.78], [1.259, 1.259, 1.78], [3.777, 5.036, 2.67], [3.777, 7.553, 2.67], [3.777, 2.518, 2.67], [6.294, 5.036, 2.67], [6.294, 7.553, 2.67], [6.294, 2.518, 2.67], [1.259, 5.036, 2.67], [1.259, 7.553, 2.67], [1.259, 2.518, 2.67], [5.036, 2.518, 3.561], [5.036, 5.036, 3.561], [5.036, 0.0, 3.561], [7.553, 2.518, 3.561], [7.553, 5.036, 3.561], [7.553, 0.0, 3.561], [2.518, 2.518, 3.561], [2.518, 5.036, 3.561], [2.518, 0.0, 3.561], [2.514, 3.789, 4.438], [0.001, 3.788, 4.44], [5.034, 1.246, 4.443], [2.518, 1.246, 4.442], [5.039, 3.788, 4.439], [-0.001, 1.246, 4.444], [5.034, 6.297, 4.468], [-0.0, 6.296, 4.471], [2.517, 6.296, 4.473], [6.297, 3.791, 5.322], [3.774, 1.247, 5.326], [1.259, 3.784, 5.323], [6.295, 1.246, 5.326], [3.776, 3.786, 5.313], [1.259, 1.243, 5.327], [1.258, 6.289, 5.375], [3.778, 6.3, 5.377], [6.291, 6.294, 5.371], [6.295, 2.519, 6.155], [3.774, 2.521, 6.157], [1.255, 2.513, 6.164], [1.258, 5.018, 6.261], [6.294, 5.03, 6.26], [3.775, 5.024, 6.26], [3.779, 0.012, 6.278], [1.259, 0.002, 6.272], [6.303, 0.007, 6.274], [5.031, 2.523, 6.992], [7.551, 2.518, 7.017], [2.516, 2.522, 7.012], [-0.004, 5.003, 7.161], [5.036, 5.023, 7.161], [2.522, 4.988, 7.166], [2.513, 0.017, 7.176], [5.046, 0.048, 7.179], [0.006, 0.013, 7.196], [7.545, 3.693, 7.98], [5.025, 3.685, 7.973], [5.025, 1.374, 7.98], [2.529, 3.678, 8.008], [-0.009, 1.348, 8.014], [2.523, 1.364, 8.008], [2.524, 6.253, 8.078], [7.546, 6.247, 8.107], [5.038, 6.331, 8.116], [6.263, 1.73, 8.804], [6.289, 3.357, 8.81], [1.256, 3.383, 8.82], [3.774, 3.341, 8.839], [1.26, 1.698, 8.838], [3.793, 1.702, 8.846], [3.774, 6.282, 8.947], [1.249, 6.188, 8.946], [6.305, 6.279, 8.97], [2.401, 0.058, 10.163], [4.914, 4.824, 10.207], [1.239, 4.811, 10.328], [4.984, 1.001, 10.435], [7.503, 2.293, 10.594], [6.83, 6.962, 10.671], [5.132, 2.721, 12.257], [3.329, 1.017, 12.32], [0.894, 0.344, 12.646], [7.307, 4.949, 12.586], [2.638, 6.051, 12.619], [2.283, 3.209, 13.066], [5.531, -0.058, 13.045], [4.594, 4.813, 13.177], [7.193, 2.262, 13.353], [0.905, 6.152, 14.536], [2.78, 0.433, 14.607], [4.943, 2.609, 14.984], [6.03, 5.516, 15.159], [0.331, 3.717, 15.191], [0.01, 0.773, 15.601], [3.109, 5.21, 15.507], [2.279, 2.494, 15.762], [4.84, -0.064, 15.773], [6.146, 3.769, 16.99], [0.455, 5.661, 17.026], [2.594, 0.244, 17.403], [3.742, 3.232, 17.563], [5.592, 1.386, 17.62], [5.285, 5.978, 18.049], [0.79, 2.905, 18.084], [7.498, 0.144, 18.29], [2.509, 5.164, 18.202], [3.829, 1.443, 19.28], [5.815, 3.423, 19.536]]}}, {"contact_face": "(10-10)", "contact_strains_percent": [6.7, -5.9], "area_angstrom2": 50.7, "formula": "C163Cu16Si8Zr16", "electron_barrier_eV": 4.13, "hole_barrier_eV": 1.17, "interface_energy_J_per_m2": 3.8, "k_mesh": [4, 4, 1], "largest_force_eV_per_angstrom": 0.213, "relaxation_settled": true, "thickest_mixed_layer_angstrom": 0.0, "contact_atoms": 40, "contact_atoms_over_3.6_angstrom_from_the_semiconductors": 27, "structure_from_the_learned_potential": {"lattice_angstrom": [[-5.035, 5.035, 0.0], [-2.518, -7.553, 0.0], [1.267, 2.382, 31.683]], "species": ["Cu", "Zr", "Zr", "Cu", "Cu", "Cu", "Cu", "Cu", "Si", "Si", "Zr", "Zr", "Zr", "Zr", "C", "C", "C", "C", "C", "C", "C", "C", "C", "C", "C", "C", "C", "C", "C", "C", "C", "C", "C", "C", "C", "C", "C", "C", "C", "C", "C", "C", "C", "C", "C", "C", "C", "C", "C", "C", "C", "C", "C", "C", "C", "C", "C", "C", "C", "C", "C", "C", "C", "C", "C", "C", "C", "C", "C", "C", "C", "C", "C", "C", "C", "C", "C", "C", "C", "C", "C", "C", "C", "C", "C", "C", "C", "C", "C", "C", "C", "C", "C", "C", "C", "C", "C", "C", "C", "C", "C", "C", "C", "C", "C", "C", "C", "C", "C", "C", "C", "C", "C", "C", "C", "C", "C", "C", "C", "C", "C", "C", "C", "C", "C", "C", "C", "C", "C", "C", "C", "C", "C", "C", "C", "C", "C", "C", "C", "C", "C", "C", "C", "C", "C", "C", "C", "C", "C", "C", "C", "C", "C", "C", "C", "C", "C", "C", "C", "C", "C", "C", "C", "C", "C", "C", "C", "C", "C", "C", "C", "C", "C", "C", "C", "C", "C", "Zr", "Zr", "Zr", "Zr", "Si", "Si", "Cu", "Cu", "Cu", "Cu", "Cu", "Zr", "Zr", "Cu", "Cu", "Cu", "Si", "Si", "Zr", "Zr", "Zr", "Zr", "Si", "Si", "Cu", "Cu"], "cartesian_positions_angstrom": [[-1.139, -1.99, -13.747], [-3.021, 0.044, -13.673], [-3.982, -3.625, -13.576], [-6.613, -3.092, -13.534], [-2.536, -5.946, -13.485], [-5.867, 0.958, -12.701], [-5.269, -1.303, -12.5], [-3.91, 2.399, -12.436], [-1.784, 1.773, -11.89], [-2.651, -2.146, -11.823], [-0.514, -0.792, -11.064], [-3.73, 0.231, -10.567], [-2.179, -4.814, -10.409], [-4.985, -2.859, -10.351], [-1.448, 1.085, -10.221], [-3.76, -3.828, -8.939], [-4.213, 3.797, -8.873], [-1.257, 1.246, -8.87], [-5.83, 1.261, -8.843], [-0.791, -1.23, -8.842], [-4.256, -1.263, -8.836], [-5.9, -1.261, -8.806], [-4.23, 1.278, -8.776], [-3.835, -2.55, -8.071], [-3.789, -5.03, -8.068], [-1.154, -2.493, -8.042], [-1.181, 0.004, -8.018], [-3.88, 2.526, -8.012], [-6.213, 0.003, -7.995], [-3.868, -0.009, -7.999], [-6.303, -2.519, -8.0], [-2.496, -2.497, -7.21], [-2.522, -0.017, -7.177], [-2.563, 2.515, -7.154], [-2.503, -5.029, -7.144], [-5.05, -2.582, -7.095], [-2.5, -7.486, -7.073], [-5.042, 2.535, -7.021], [-5.04, -0.011, -7.009], [-2.505, -3.761, -6.274], [-2.506, -1.259, -6.269], [-2.526, 1.254, -6.263], [-5.05, -3.8, -6.224], [-2.511, -6.265, -6.214], [-5.045, -1.288, -6.187], [-5.033, 3.804, -6.197], [-5.041, 1.261, -6.17], [-3.771, -3.778, -5.361], [-3.78, -6.278, -5.348], [-3.765, -1.276, -5.348], [-1.26, -1.242, -5.335], [-1.267, -3.768, -5.324], [-3.771, 1.253, -5.332], [-6.298, -3.782, -5.318], [-6.304, -1.261, -5.309], [-3.777, -5.027, -4.46], [-3.769, -2.522, -4.456], [-1.265, 0.014, -4.454], [-1.267, -2.509, -4.447], [-3.771, -0.008, -4.452], [-6.297, 0.004, -4.438], [-3.772, 2.513, -4.441], [-6.293, -2.524, -4.434], [-2.518, -5.036, -3.561], [-2.518, -2.518, -3.561], [-2.518, 0.0, -3.561], [-5.036, -2.518, -3.561], [-5.036, 0.0, -3.561], [-5.036, 2.518, -3.561], [-2.518, -7.553, -3.561], [-5.036, -5.036, -3.561], [-2.518, -3.777, -2.67], [-2.518, -1.259, -2.67], [-2.518, 1.259, -2.67], [-5.036, -1.259, -2.67], [-5.036, 1.259, -2.67], [-5.036, 3.777, -2.67], [-2.518, -6.294, -2.67], [-5.036, -3.777, -2.67], [-6.294, -1.259, -1.78], [-6.294, 1.259, -1.78], [-1.259, -1.259, -1.78], [-3.777, -3.777, -1.78], [-3.777, -1.259, -1.78], [-3.777, 1.259, -1.78], [-6.294, -3.777, -1.78], [-1.259, 1.259, -1.78], [-6.294, 0.0, -0.89], [-1.259, -2.518, -0.89], [-1.259, 0.0, -0.89], [-3.777, -2.518, -0.89], [-3.777, 0.0, -0.89], [-3.777, 2.518, -0.89], [-6.294, -2.518, -0.89], [-3.777, -5.036, -0.89], [-5.036, -2.518, 0.0], [-5.036, 0.0, 0.0], [-5.036, 2.518, 0.0], [-2.518, -5.036, 0.0], [-2.518, -2.518, 0.0], [-2.518, 0.0, 0.0], [-5.036, -5.036, 0.0], [-2.518, -7.553, 0.0], [-5.036, -1.259, 0.89], [-5.036, 1.259, 0.89], [-5.036, 3.777, 0.89], [-2.518, -3.777, 0.89], [-2.518, -1.259, 0.89], [-2.518, 1.259, 0.89], [-5.036, -3.777, 0.89], [-2.518, -6.294, 0.89], [-3.777, -3.777, 1.78], [-3.777, -1.259, 1.78], [-3.777, 1.259, 1.78], [-6.294, -1.259, 1.78], [-6.294, 1.259, 1.78], [-1.259, -1.259, 1.78], [-1.259, 1.259, 1.78], [-6.294, -3.777, 1.78], [-3.777, -2.518, 2.67], [-3.777, 0.0, 2.67], [-3.777, 2.518, 2.67], [-6.294, 0.0, 2.67], [-1.259, -2.518, 2.67], [-1.259, 0.0, 2.67], [-3.777, -5.036, 2.67], [-6.294, -2.518, 2.67], [-2.518, -5.036, 3.561], [-2.518, -2.518, 3.561], [-2.518, 0.0, 3.561], [-5.036, -2.518, 3.561], [-5.036, 0.0, 3.561], [-5.036, 2.518, 3.561], [-2.518, -7.553, 3.561], [-5.036, -5.036, 3.561], [-2.522, 1.263, 4.444], [-2.508, -6.299, 4.444], [-2.51, -1.254, 4.446], [-2.523, -3.784, 4.441], [-5.035, -3.771, 4.447], [-5.036, -1.254, 4.454], [-5.029, 3.774, 4.454], [-5.024, 1.253, 4.461], [-1.262, 1.252, 5.296], [-1.263, -3.803, 5.323], [-3.771, -1.238, 5.334], [-1.261, -1.268, 5.327], [-3.781, -3.77, 5.331], [-6.288, -1.27, 5.367], [-6.283, -3.776, 5.363], [-3.76, 1.271, 5.382], [-1.263, 0.031, 6.177], [-3.792, -5.069, 6.171], [-1.266, -2.581, 6.189], [-3.753, -2.464, 6.198], [-6.297, 0.003, 6.241], [-6.282, -2.546, 6.274], [-3.761, 2.55, 6.29], [-3.746, 0.002, 6.273], [-0.032, -0.012, 7.096], [-2.554, -5.055, 7.1], [-5.089, 2.515, 7.127], [-2.505, -2.523, 7.104], [-4.967, -5.026, 7.16], [-2.457, 0.001, 7.177], [-4.953, -2.494, 7.186], [-5.04, 0.0, 7.179], [-5.456, 3.797, 7.851], [-2.619, -6.35, 7.935], [-4.545, -3.78, 7.974], [-2.921, -3.782, 7.906], [-2.079, -1.283, 7.958], [-5.015, -1.224, 8.014], [-5.016, 1.273, 8.067], [-2.469, 1.281, 8.106], [-3.78, 1.379, 8.925], [-3.658, -6.27, 8.952], [-6.604, -0.148, 9.404], [-5.523, 2.891, 9.71], [-3.806, -2.153, 9.526], [-4.857, -4.938, 10.232], [-3.955, 0.467, 10.684], [-6.24, -2.718, 10.879], [-0.944, 0.374, 10.865], [-2.197, -3.51, 11.497], [-2.481, -1.232, 12.015], [-3.293, -5.335, 12.557], [-4.435, -3.082, 12.532], [-5.649, -0.61, 12.512], [-4.822, 3.072, 12.683], [-2.948, 1.014, 12.711], [-0.842, 0.196, 13.964], [-1.987, -3.502, 13.984], [-5.999, -2.676, 14.343], [-4.663, 1.071, 14.44], [-3.358, -1.245, 14.713], [-4.68, -4.927, 14.81], [-5.193, 3.191, 16.04], [-6.617, -0.55, 15.796], [-1.549, 0.416, 16.212], [-2.835, -3.315, 16.337], [-3.907, 0.838, 16.665], [-5.183, -2.797, 16.672]]}, "structure_relaxed_in_r2scan": {"lattice_angstrom": [[-5.035, 5.035, 0.0], [-2.518, -7.553, 0.0], [1.258, 2.486, 31.745]], "species": ["Cu", "Zr", "Zr", "Cu", "Cu", "Cu", "Cu", "Cu", "Si", "Si", "Zr", "Zr", "Zr", "Zr", "C", "C", "C", "C", "C", "C", "C", "C", "C", "C", "C", "C", "C", "C", "C", "C", "C", "C", "C", "C", "C", "C", "C", "C", "C", "C", "C", "C", "C", "C", "C", "C", "C", "C", "C", "C", "C", "C", "C", "C", "C", "C", "C", "C", "C", "C", "C", "C", "C", "C", "C", "C", "C", "C", "C", "C", "C", "C", "C", "C", "C", "C", "C", "C", "C", "C", "C", "C", "C", "C", "C", "C", "C", "C", "C", "C", "C", "C", "C", "C", "C", "C", "C", "C", "C", "C", "C", "C", "C", "C", "C", "C", "C", "C", "C", "C", "C", "C", "C", "C", "C", "C", "C", "C", "C", "C", "C", "C", "C", "C", "C", "C", "C", "C", "C", "C", "C", "C", "C", "C", "C", "C", "C", "C", "C", "C", "C", "C", "C", "C", "C", "C", "C", "C", "C", "C", "C", "C", "C", "C", "C", "C", "C", "C", "C", "C", "C", "C", "C", "C", "C", "C", "C", "C", "C", "C", "C", "C", "C", "C", "C", "C", "C", "Zr", "Zr", "Zr", "Zr", "Si", "Si", "Cu", "Cu", "Cu", "Cu", "Cu", "Zr", "Zr", "Cu", "Cu", "Cu", "Si", "Si", "Zr", "Zr", "Zr", "Zr", "Si", "Si", "Cu", "Cu"], "cartesian_positions_angstrom": [[-1.187, -1.997, -13.748], [-3.005, 0.082, -13.687], [-4.106, -3.642, -13.59], [-6.702, -3.054, -13.485], [-2.563, -5.906, -13.507], [-5.868, 0.924, -12.76], [-5.257, -1.32, -12.561], [-3.957, 2.39, -12.51], [-1.811, 1.801, -11.881], [-2.718, -2.115, -11.86], [-0.58, -0.848, -11.036], [-3.788, 0.258, -10.564], [-2.218, -4.666, -10.44], [-5.026, -2.864, -10.373], [-1.44, 1.05, -10.227], [-3.769, -3.817, -8.952], [-4.207, 3.8, -8.876], [-1.302, 1.23, -8.872], [-5.815, 1.254, -8.858], [-0.814, -1.24, -8.843], [-4.238, -1.265, -8.854], [-5.906, -1.246, -8.849], [-4.209, 1.282, -8.755], [-3.819, -2.543, -8.07], [-3.786, -5.039, -8.083], [-1.153, -2.501, -8.051], [-1.2, -0.001, -8.026], [-3.871, 2.537, -8.013], [-6.197, 0.002, -7.999], [-3.862, -0.007, -7.992], [-6.3, -2.51, -8.012], [-2.495, -2.496, -7.218], [-2.526, -0.016, -7.176], [-2.56, 2.51, -7.169], [-2.494, -5.034, -7.164], [-5.046, -2.58, -7.106], [-2.502, -7.488, -7.088], [-5.04, 2.536, -7.03], [-5.037, -0.017, -7.017], [-2.509, -3.766, -6.29], [-2.514, -1.259, -6.275], [-2.53, 1.253, -6.266], [-5.044, -3.804, -6.235], [-2.507, -6.266, -6.223], [-5.038, -1.289, -6.2], [-5.032, 3.802, -6.201], [-5.038, 1.261, -6.176], [-3.769, -3.782, -5.369], [-3.781, -6.281, -5.356], [-3.768, -1.277, -5.347], [-1.264, -1.247, -5.345], [-1.272, -3.77, -5.337], [-3.772, 1.255, -5.33], [-6.294, -3.779, -5.326], [-6.294, -1.26, -5.319], [-3.777, -5.03, -4.462], [-3.77, -2.526, -4.459], [-1.266, 0.008, -4.458], [-1.266, -2.512, -4.452], [-3.768, -0.007, -4.452], [-6.299, 0.004, -4.445], [-3.772, 2.515, -4.443], [-6.294, -2.521, -4.441], [-2.518, -5.036, -3.561], [-2.518, -2.518, -3.561], [-2.518, 0.0, -3.561], [-5.036, -2.518, -3.561], [-5.036, 0.0, -3.561], [-5.036, 2.518, -3.561], [-2.518, -7.553, -3.561], [-5.036, -5.036, -3.561], [-2.518, -3.777, -2.67], [-2.518, -1.259, -2.67], [-2.518, 1.259, -2.67], [-5.036, -1.259, -2.67], [-5.036, 1.259, -2.67], [-5.036, 3.777, -2.67], [-2.518, -6.294, -2.67], [-5.036, -3.777, -2.67], [-6.294, -1.259, -1.78], [-6.294, 1.259, -1.78], [-1.259, -1.259, -1.78], [-3.777, -3.777, -1.78], [-3.777, -1.259, -1.78], [-3.777, 1.259, -1.78], [-6.294, -3.777, -1.78], [-1.259, 1.259, -1.78], [-6.294, 0.0, -0.89], [-1.259, -2.518, -0.89], [-1.259, 0.0, -0.89], [-3.777, -2.518, -0.89], [-3.777, 0.0, -0.89], [-3.777, 2.518, -0.89], [-6.294, -2.518, -0.89], [-3.777, -5.036, -0.89], [-5.036, -2.518, 0.0], [-5.036, 0.0, 0.0], [-5.036, 2.518, 0.0], [-2.518, -5.036, 0.0], [-2.518, -2.518, 0.0], [-2.518, 0.0, 0.0], [-5.036, -5.036, 0.0], [-2.518, -7.553, 0.0], [-5.036, -1.259, 0.89], [-5.036, 1.259, 0.89], [-5.036, 3.777, 0.89], [-2.518, -3.777, 0.89], [-2.518, -1.259, 0.89], [-2.518, 1.259, 0.89], [-5.036, -3.777, 0.89], [-2.518, -6.294, 0.89], [-3.777, -3.777, 1.78], [-3.777, -1.259, 1.78], [-3.777, 1.259, 1.78], [-6.294, -1.259, 1.78], [-6.294, 1.259, 1.78], [-1.259, -1.259, 1.78], [-1.259, 1.259, 1.78], [-6.294, -3.777, 1.78], [-3.777, -2.518, 2.67], [-3.777, 0.0, 2.67], [-3.777, 2.518, 2.67], [-6.294, 0.0, 2.67], [-1.259, -2.518, 2.67], [-1.259, 0.0, 2.67], [-3.777, -5.036, 2.67], [-6.294, -2.518, 2.67], [-2.518, -5.036, 3.561], [-2.518, -2.518, 3.561], [-2.518, 0.0, 3.561], [-5.036, -2.518, 3.561], [-5.036, 0.0, 3.561], [-5.036, 2.518, 3.561], [-2.518, -7.553, 3.561], [-5.036, -5.036, 3.561], [-2.523, 1.263, 4.445], [-2.511, -6.297, 4.447], [-2.517, -1.253, 4.443], [-2.523, -3.783, 4.44], [-5.033, -3.775, 4.454], [-5.036, -1.251, 4.46], [-5.036, 3.773, 4.458], [-5.032, 1.253, 4.46], [-1.265, 1.258, 5.301], [-1.264, -3.8, 5.322], [-3.772, -1.232, 5.341], [-1.27, -1.268, 5.331], [-3.777, -3.767, 5.334], [-6.29, -1.266, 5.37], [-6.286, -3.78, 5.363], [-3.766, 1.264, 5.381], [-1.272, 0.032, 6.182], [-3.796, -5.065, 6.184], [-1.268, -2.585, 6.195], [-3.767, -2.46, 6.201], [-6.306, 0.009, 6.246], [-6.293, -2.55, 6.268], [-3.769, 2.542, 6.289], [-3.748, 0.003, 6.286], [-0.04, -0.01, 7.1], [-2.562, -5.04, 7.098], [-5.087, 2.509, 7.126], [-2.511, -2.528, 7.09], [-4.978, -5.024, 7.165], [-2.46, -0.008, 7.18], [-4.986, -2.502, 7.165], [-5.048, 0.003, 7.185], [-5.461, 3.794, 7.862], [-2.611, -6.349, 7.94], [-4.548, -3.769, 7.989], [-2.916, -3.763, 7.917], [-2.098, -1.293, 7.967], [-5.036, -1.238, 8.005], [-5.01, 1.27, 8.086], [-2.466, 1.278, 8.106], [-3.773, 1.339, 8.949], [-3.658, -6.256, 8.956], [-6.622, -0.119, 9.382], [-5.524, 2.902, 9.72], [-3.794, -2.146, 9.503], [-4.864, -4.942, 10.251], [-3.943, 0.446, 10.696], [-6.227, -2.697, 10.87], [-0.951, 0.383, 10.912], [-2.222, -3.469, 11.54], [-2.564, -1.192, 11.995], [-3.365, -5.265, 12.596], [-4.502, -3.036, 12.573], [-5.728, -0.552, 12.516], [-4.88, 3.266, 12.749], [-3.013, 1.094, 12.732], [-0.88, 0.304, 14.066], [-2.066, -3.435, 14.015], [-6.015, -2.564, 14.419], [-4.722, 1.196, 14.452], [-3.371, -1.113, 14.714], [-4.719, -4.834, 14.849], [-5.281, 3.277, 16.081], [-6.646, -0.435, 15.846], [-1.606, 0.518, 16.282], [-2.874, -3.196, 16.346], [-3.969, 0.955, 16.69], [-5.222, -2.65, 16.713]]}}], "notes_on_the_results": {"notes": ["the search could add or remove atoms at the chemical potentials given, as if from a reservoir, and the interface energy includes what that gained; had the two crystals been their only source, with pure elements left over, the same cells would give 4.34 J/m², or less if those elements reacted in turn"]}, "run_times": ["structure search with the learned potential PET-MAD, 2 runs (203 to 230 atoms): 957 to 1,398 s each on 16 vCPUs (AMD EPYC).", "r²SCAN relaxation in our DFT code, 2 runs (203 to 230 atoms): 354 to 703 s each on 16 vCPUs (Intel Xeon).", "r²SCAN single point in our DFT code (230 atoms): 1,163 s on 16 vCPUs (Intel Xeon).", "r²SCAN single point in our DFT code (203 atoms): 146 s on 16 vCPUs (Intel Xeon)."]}